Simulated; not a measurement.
{"formula": "SrCaPd2Sn4", "space_group": "Amm2", "property": "relaxed structure and formation energy", "method": {"name": "r²SCAN", "program": "dft", "known_error": "On alloys and other crystals with few anions or none in our tests, it missed measured formation enthalpies by 0.05 eV per atom and volumes by 1.5% on average. Its competing phases and elements may have used one too. Put on one zero, their energies agreed within 0.13 meV per atom in nine of ten, but about one magnetic run in fifty ended in another state."}, "notes": ["A learned potential took the relaxation's first steps, and DFT finished it. No distortion of lower symmetry was looked for, except any that an order of spins or orbitals brings, so the crystal may be unstable against one.", "The values with spin–orbit coupling rest on a further run, with no atom moved. All the others leave it out.", "The hull is built from a list of measured and predicted phases of these elements, in the same method. Most of those were relaxed by a learned potential and then loosely by DFT, which in a few left the potential's cell as it was.", "In our tests the cohesive energies of 22 transition metals missed by 0.4 eV per atom on average, and a compound carries its elements' errors in proportion.", "The states at the Fermi level are averaged over about 0.1 eV.", "A label such as Pd1 counts that element's sites, in the structure's order.", "Our list of phases has no other structure of this formula, so none was compared.", "r²SCAN puts grey tin, the reference for Sn, about 0.1 eV per atom too far below white tin, the metal (against the real difference in Mehl et al., arXiv:2010.07168). So a metal's formation energy can be about 0.1 eV too high for each Sn atom, as our fit to measured intermetallics also finds, with a wide scatter. That changes its energy above the hull only where elemental Sn is a competing phase."], "values": {"formation_energy_eV_per_atom": -0.689, "energy_above_hull_meV_per_atom": 12, "cohesive_energy_eV_per_atom": 3.83, "band_gap_eV": 0.0, "states_at_fermi_level_per_eV_per_atom": 0.32, "unenhanced_sommerfeld_coefficient_mJ_per_K2_per_mol_of_atoms": 0.75, "density_g_per_cm3": 6.97, "volume_Å3_per_atom": 24.27, "magnetic_order": "none", "formation_energy_with_spin_orbit_eV_per_atom": -0.686, "band_gap_with_spin_orbit_eV": 0.0, "states_at_fermi_level_with_spin_orbit_per_eV_per_atom": 0.32, "dimensions_of_bonding": 3, "is_polar": true, "nearest_neighbours_Å": {"Pd–Sn": 2.77, "Ca–Pd": 3.14, "Sr–Pd": 3.15}, "neighbours": {"Sr": "3 Pd (1 at 3.15 and 2 at 3.45 Å), 10 Sn (4 at 3.32, 4 at 3.65 and 2 at 3.68 Å) and 2 Ca at 4.05 Å", "Ca": "3 Pd (1 at 3.14 and 2 at 3.46 Å), 10 Sn (4 at 3.28, 2 at 3.63 and 4 at 3.66 Å) and 2 Sr at 4.05 Å", "Pd1": "6 Sn (4 at 2.80 and 2 at 2.81 Å) and 3 Sr (1 at 3.15 and 2 at 3.45 Å)", "Pd2": "6 Sn (4 at 2.77 and 2 at 2.81 Å) and 3 Ca (1 at 3.14 and 2 at 3.46 Å)", "Sn1": "3 Pd (2 at 2.80 and 1 at 2.81 Å), 4 Sn (1 at 3.09, 2 at 3.34 and 1 at 3.48 Å), 2 Ca at 3.28 Å and 3 Sr (2 at 3.65 and 1 at 3.68 Å)", "Sn2": "3 Pd (2 at 2.77 and 1 at 2.81 Å), 4 Sn (1 at 3.01, 2 at 3.34 and 1 at 3.48 Å), 2 Sr at 3.32 Å and 3 Ca (1 at 3.63 and 2 at 3.66 Å)"}, "lowest_mixture_of_other_formulas": [{"formula": "CaPdSn2", "space_group": "Cmcm", "share_of_atoms": 0.5, "formation_energy_eV_per_atom": -0.685, "structure_is_from": "the Materials Project"}, {"formula": "SrPdSn2", "space_group": "Cmcm", "share_of_atoms": 0.5, "formation_energy_eV_per_atom": -0.716, "structure_is_by_analogy": true}], "energy_above_that_mixture_meV_per_atom": 12}, "structure": {"cell": {"a": 7.526, "b": 4.461, "c": 11.567}, "sites": [["Sr", "2a", 0, 0, 0], ["Ca", "2b", 0.5, 0, 0.1305], ["Pd", "2a", 0, 0, 0.2721], ["Pd", "2b", 0.5, 0, 0.8593], ["Sn", "4c", 0.2052, 0, 0.7108], ["Sn", "4c", 0.3002, 0, 0.4163]], "relaxed_in": "r²SCAN", "before_relaxation": {"source": "a calculated one from the Open Quantum Materials Database", "space_group": "Amm2", "cell": {"a": 7.594, "b": 4.507, "c": 11.351}, "sites": [["Sr", "2a", 0, 0, 0], ["Ca", "2b", 0.5, 0, 0.1394], ["Pd", "2a", 0, 0, 0.2751], ["Pd", "2b", 0.5, 0, 0.8653], ["Sn", "4c", 0.206, 0, 0.7116], ["Sn", "4c", 0.3, 0, 0.4253]]}}, "notes_on_the_results": {"notes": ["The formation energy is relative to fcc Sr (ferromagnetic in r²SCAN, unlike the real metal; the moments lower that metal by about 8 meV per Sr atom), fcc Ca, fcc Pd (ferromagnetic in r²SCAN, unlike the real metal; the moments lower that metal by about 10 meV per Pd atom) and grey Sn.", "No lower state came from starting with parallel or opposed spins."]}, "run_times": {"relaxation_and_ground_state": ["The learned potential PET-MAD, first guess at the structure, which DFT may not use (8 atoms): 12 s on 4 vCPUs (Intel Xeon).", "r²SCAN single point, 7 runs (8 atoms): from 14 s (162 k-points, light settings) to 41 s (540 k-points) on 4 vCPUs (AMD EPYC), summing to 2.7 min.", "r²SCAN single point, 4 runs (16 atoms, 96 k-points, spin-polarised, light settings): 17 to 25 s each on 16 vCPUs (AMD EPYC), summing to 81 s.", "r²SCAN relaxation (8 atoms, 240 k-points, 5 steps): 18 s on 16 vCPUs (AMD EPYC).", "r²SCAN single point with band energies (8 atoms, 240 k-points, bands at 208 k-points): 29 s on 16 vCPUs (AMD EPYC).", "r²SCAN single point with density of states (8 atoms, 108 k-points, 864-point k-mesh for the density of states): 10 s on 16 vCPUs (AMD EPYC).", "r²SCAN+SOC single point with density of states (8 atoms, 108 k-points, 864-point k-mesh for the density of states): 32 s on 16 vCPUs (AMD EPYC).", "Together these used 57 vCPU-minutes."]}}